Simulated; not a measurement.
{"formula": "Nb3Sn", "space_group": "Pm-3n", "property": "the elastic constants, and the bulk, shear and Young's moduli", "method": {"name": "small strains, starting from the crystal as relaxed in r²SCAN", "program": "our DFT code", "run_in": "r²SCAN", "as_run": ["Our DFT code strained the relaxed crystal, in r²SCAN."], "in_general": "The cell is strained slightly along each independent direction, its atoms are relaxed, and the elastic constants are read from the stresses, in the ground state's own method and magnetic order. The moduli are Hill's means for a dense polycrystal at 0 K. They say how a perfect crystal gives at first, and nothing of when it yields or breaks. Our DFT code, VASP or ABINIT gives the forces and stresses, and our own scripts fit the constants to them. Outside our DFT code they also relax the atoms, and they correct VASP's stress for its cutoff."}, "notes": ["Our DFT code strained the relaxed crystal, in r²SCAN."], "caution": "Some of these results are doubtful; see the notes after them.", "structure": {"cell": {"a": 5.304}, "sites": [["Nb", "6c", 0.25, 0, 0.5], ["Sn", "2a", 0, 0, 0]], "relaxed_in": "r²SCAN", "starting_structure": "a measured one from the Crystallography Open Database"}, "values": {"bulk_modulus_in_GPa": null, "shear_modulus_in_GPa": null, "Young's_modulus_in_GPa": null}, "notes_on_the_results": {"notes": ["Stiffness: no reliable result. A strained cell lies 1.4 meV per atom lower than it would if its stress were linear in the strain, so the stresses give no reliable elastic constants. That can happen where a strain lets an open shell's orbitals or spins settle into another state, or where the crystal is near an instability.", "A linear fit to the stresses all the same gives, in GPa, C₁₁ = 216, C₁₂ = 151, C₄₄ = 29.8 (atoms relaxed under strains of about 2%). Hill's mean of those gives a bulk modulus of 173 GPa and a shear modulus of 31.0 GPa. These numbers may be far off, and don't count as results."]}, "run_times": {"this_calculation": ["Our DFT code, r²SCAN relaxation in a fixed cell for the elastic constants, 5 runs (8 atoms, 13×13×13 k-mesh, spin-polarised): from 14 s (1 step) to 5.3 min (6 steps) on 16 vCPUs, summing to 18 min."]}}